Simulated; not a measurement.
{"formula": "Mo3Os", "space_group": "Pm-3n", "property": "plasma frequency and Fermi velocity", "method": {"name": "r²SCAN", "program": "The DFT code and BoltzTraP2 26.3.1", "known_error": "In our tests on 28 metals, its plasma frequencies missed the measured ones by 13% in the median and were mostly too high, most of all in the magnets Fe and FeSn, at 1.7 and 2.6 times the measured."}, "notes": ["BoltzTraP2 interpolated the bands from 408 irreducible k-points. The sums over the Fermi surface are at 300 K, without spin–orbit coupling. The plasma frequency is Drude's, unscreened. All electrons are taken to have one mean free path λ, which isn't calculated. Correlations that make electrons heavier are left out."], "values": {"plasma_frequency_eV": 5.09, "rms_fermi_velocity_1e5_m_per_s": 4.14, "resistivity_times_mean_free_path_1e-16_ohm_m2": 8.31}, "structure": {"cell": {"a": 4.97}, "sites": [["Mo", "6c", 0.25, 0, 0.5], ["Os", "2a", 0, 0, 0]], "relaxed_in": "r²SCAN", "starting_structure": "a measured one from the Crystallography Open Database"}, "ground_state": {"method": "r²SCAN", "program": "dft", "energy_above_hull_meV_per_atom": 26, "magnetic_order": "none"}, "notes_on_the_results": {"notes": ["On their own k-mesh, these sums have 0.89 states per eV and atom at the Fermi level."]}, "run_times": {"this_property": ["r²SCAN single point with band energies, 3 runs (8 atoms, 500 k-points): from 9 s (bands at 40 k-points) to 14 s (bands at 168 k-points) on 4 vCPUs (AMD EPYC), summing to 34 s.", "r²SCAN single point with band energies, 4 runs (8 atoms, 500 k-points): from 8 s to 11 s (both of those: bands at 320 k-points) on 16 vCPUs (AMD EPYC), summing to 38 s.", "BoltzTraP2, band interpolation and Boltzmann transport, 4 runs (8 atoms): from 6 s (7 bands, 40 irreducible k-points) to 11 s (7 bands, 408 irreducible k-points) on 4 vCPUs (AMD EPYC), summing to 31 s.", "Together these used 14 vCPU-minutes."]}}